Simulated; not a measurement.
{"formula": "TiCoNi2", "space_group": "Amm2", "property": "magnetic ground state among collinear orders", "method": {"name": "r²SCAN", "program": "dft", "known_error": "On metals of V to Ni other than oxides and halides in our tests, it told rightly whether a magnet has a net moment or is an antiferromagnet in 82 of 96, made strong magnets' net moments 14% too large on average, and gave moments to 13 of 22 that have no magnetic order. Its competing phases and elements may have used any of our builds. Put on one zero, their energies agreed within 0.13 meV per atom in nine of ten, but about one magnetic run in fifty ended in another state."}, "notes": ["The moments are spins alone, and a site's is that within a sphere whose radius is about 0.4 of its atom's shortest bond.", "A label such as Ti1 counts that element's sites, in the structure's order.", "Moments that are too large can reverse the polarisation's sign, as they do in iron.", "r²SCAN puts the magnetic metals Cr, Fe and Co too low in energy beside many of their compounds, so one that has been made can seem unstable, most of all where that element is among its competing phases.", "In our tests r²SCAN made most magnetic metals' net moments too large, a few by over half. A weak moment can be several times too large, and even a large one may not be real."], "caution": "Some of these results are doubtful; see the notes after them.", "structure": {"cell": {"a": 8.263, "b": 5.034, "c": 8.803}, "sites": [["Ti", "2a", 0, 0, 0], ["Ti", "2b", 0.5, 0, 0.3292], ["Ti", "4c", 0.2482, 0, 0.6651], ["Co", "2a", 0, 0, 0.4942], ["Co", "2b", 0.5, 0, 0.8364], ["Co", "4d", 0, 0.2389, 0.254], ["Ni", "4c", 0.251, 0, 0.1647], ["Ni", "4e", 0.5, 0.2419, 0.0771], ["Ni", "8f", 0.2505, 0.2494, 0.9148]], "relaxed_in": "r²SCAN", "starting_structure": "a calculated one from the Materials Project"}, "values": {"magnetic_order": "ferromagnetic", "kind_of_order_is_decided_in_this_method": true, "net_moment_μB_per_formula_unit": 0.9, "magnetisation_T": 0.23, "site_moments_μB": {"Ti1": -0.39, "Ti2": -0.28, "Ti3": -0.31, "Co1": 1.17, "Co2": 1.04, "Co3": 1.23, "Ni1": 0.12, "Ni2": 0.14, "Ni3": 0.19}, "spin_polarisation_at_fermi_level_percent": -74, "list_of_orders": [{"order": "parallel spins", "energy_meV_per_magnetic_atom": 0}, {"order": "spins opposed in none of the Co1–Co3 pairs at 2.43 Å, none of the Co3–Co3 pairs at 2.63 Å, none of the Co1–Co3 pairs at 2.64 Å and half of the Co2–Co3 pairs at 4.40 Å", "energy_meV_per_magnetic_atom": 25}, {"order": "spins opposed in all of the Co1–Co3 pairs at 2.43 Å, none of the Co3–Co3 pairs at 2.63 Å, none of the Co1–Co3 pairs at 2.64 Å and none of the Co2–Co3 pairs at 4.40 Å", "energy_meV_per_magnetic_atom": 58}]}, "ground_state": {"method": "r²SCAN", "program": "dft", "energy_above_hull_meV_per_atom": 33}, "notes_on_the_results": {"notes": ["By their coarse meshes of k-points, the list's energies can be several meV off.", "The polarisation is averaged over about 0.1 eV, and is negative since it favours the minority spin.", "The opposed moments on Ti are too small to count in the order's name, and over 0.5 μB they would make it ferrimagnetic.", "This is the lowest state found from 16 collinear starts. The list's distances and energies, per Co, are from rougher runs with fewer k-points, on the structure relaxed from parallel spins. With the two compared states relaxed and with the full k-points, the best other state lies 24 meV per Co higher. The list leaves out further states, from +58 up."]}}